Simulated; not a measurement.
{"formula": "SrCaMnTiO6", "space_group": "P2_1", "property": "magnetic ground state among collinear orders", "method": {"name": "r²SCAN+U (U = 1.7 eV on Mn and 1.4 eV on Ti)", "program": "dft", "known_error": "On oxides and halides with a U in our tests, it told rightly whether a magnet has a net moment or is an antiferromagnet in 158 of 184, missed measured ordered moments by 0.3 μB on average, and gave an order to 10 of 11 that really have none. Its competing phases and elements may have used one too. Put on one zero, their energies agreed within 0.13 meV per atom in nine of ten, but about one magnetic run in fifty ended in another state."}, "notes": ["The moments are spins alone, and a site's is that within a sphere whose radius is about 0.4 of its atom's shortest bond.", "In our tests on oxides, the gap in r²SCAN with a U missed measured ones by 0.5 eV on average, and was about as often too wide as too narrow."], "caution": "Some of these results are doubtful; see the notes after them.", "structure": {"cell": {"a": 5.402, "b": 5.393, "c": 7.624, "beta": 90.04}, "sites": [["Sr", "2a", 0.2471, 0, 0.0005], ["Ca", "2a", 0.2523, 0.9666, 0.4998], ["Mn", "2a", 0.2484, 0.4877, 0.2539], ["Ti", "2a", 0.2484, 0.4871, 0.745], ["O", "2a", 0.0177, 0.7631, 0.7679], ["O", "2a", 0.0239, 0.7562, 0.2323], ["O", "2a", 0.1925, 0.4976, 0.4963], ["O", "2a", 0.2898, 0.4872, 0.0034], ["O", "2a", 0.474, 0.2203, 0.2827], ["O", "2a", 0.4827, 0.2139, 0.7172]], "relaxed_in": "r²SCAN+U (U = 1.7 eV on Mn and 1.4 eV on Ti)", "starting_structure": "a calculated one from the Materials Project"}, "values": {"magnetic_order": "antiferromagnetic", "kind_of_order_is_decided_in_this_method": true, "net_moment_μB_per_formula_unit": 0.0, "site_moments_μB": {"Mn": [2.53, -2.53]}, "list_of_orders": [{"order": "the ground state's order (spins opposed in half of the Mn–Mn pairs at 5.35 Å, all at 5.40 Å, half at 5.43 Å and half at 5.45 Å)", "energy_meV_per_magnetic_atom": -14.0}, {"order": "spins opposed in all of the Mn–Mn pairs at 5.35 Å, none at 5.40 Å, all at 5.43 Å and all at 5.45 Å", "energy_meV_per_magnetic_atom": -13.8}, {"order": "spins opposed in half of the Mn–Mn pairs at 5.35 Å, half at 5.40 Å, half at 5.43 Å and half at 5.45 Å", "energy_meV_per_magnetic_atom": -11.9}, {"order": "spins opposed in half of the Mn–Mn pairs at 5.35 Å, half at 5.40 Å, all at 5.43 Å and none at 5.45 Å", "energy_meV_per_magnetic_atom": -11.7}, {"order": "parallel spins", "energy_meV_per_magnetic_atom": 0}]}, "ground_state": {"method": "r²SCAN+U", "program": "dft", "energy_above_hull_meV_per_atom": 12}, "notes_on_the_results": {"notes": ["By their coarse meshes of k-points, the list's energies can be several meV off.", "Spins are opposed in half of the Mn–Mn pairs at 5.35 Å and in all at 5.40 Å. The spins form alternating (110) layers, 3.8 Å apart.", "This is the lowest state found from 11 collinear starts. The list's distances and energies, per Mn, are from rougher runs with fewer k-points, on the structure relaxed from parallel spins. With the full k-points, and relaxed only where that promised a gain, this state lies 14.0 meV per Mn below parallel spins. Relaxing this order promised next to no gain, so its structure is the one to which the parallel start relaxed. The list leaves out further states, from −11.6 up."]}}